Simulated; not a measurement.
{"formula": "Ra2YbNbO6", "space_group": "Fm-3m", "property": "relaxed structure and formation energy", "method": {"name": "r²SCAN", "program": "our DFT code", "known_error": "On oxides and halides in our tests, it missed measured formation enthalpies by 0.07 eV per atom and volumes by 1% on average."}, "notes": ["A learned potential took the relaxation's first steps, and DFT finished it. No distortion of lower symmetry was looked for, except any that an order of spins or orbitals brings, so the crystal may be unstable against one.", "The values with spin–orbit coupling rest on a further run, with no atom moved and the spins started along c. All the others leave it out. In our tests on six compounds, our DFT code and VASP differed by 0.01 eV per atom on average in the coupling's effect on the formation energy.", "The hull is built from a list of measured and predicted phases of these elements, in the same method. Most of those were relaxed by a learned potential and then loosely by DFT, which in a few left the potential's cell as it was.", "In our tests the cohesive energies of 22 transition metals missed by 0.4 eV per atom on average, and a compound carries its elements' errors in proportion.", "The formation energy is relative to bcc Ra, fcc Yb, bcc Nb and O₂ molecules.", "Nearly all the compounds of Ra from which the hull is built are copies of like elements' compounds, so a missing competing phase is likelier than usual.", "r²SCAN binds trivalent Yb too weakly, by about 0.6 eV for each Yb atom beyond its usual error, and divalent YbCl₂ by 0.4, in our tests against measurement. It also puts Yb's filled 4f levels too high, which narrows the gap of a compound of divalent Yb or closes it.", "Radium has no stable isotope, so this crystal is radioactive.", "Beside the open 4f shell of trivalent Ce, Eu or Yb, the gap in r²SCAN usually opens at the 4f levels, and was 4 to 8 times too narrow in our tests on five oxides.", "With spin–orbit coupling a gap in r²SCAN is usually too narrow, so it needn't be nearer the real one than the gap without.", "r²SCAN can choose the wrong magnetic order, or give one to a crystal that really has none."], "caution": "Some of these results are doubtful; see the notes after them.", "values": {"formation_energy_eV_per_atom": -3.232, "energy_above_hull_meV_per_atom": 0, "cohesive_energy_eV_per_atom": 6.08, "band_gap_eV": 0.82, "gap_is_direct": false, "least_direct_gap_eV": 0.99, "density_g_per_cm3": 8.85, "volume_Å3_per_atom": 15.27, "magnetic_order": "ferromagnetic", "kind_of_order_is_decided_in_this_method": false, "net_moment_μB_per_formula_unit": 1.0, "formation_energy_with_spin_orbit_eV_per_atom": -3.244, "band_gap_with_spin_orbit_eV": 0.65, "dimensions_of_bonding": 3, "is_polar": false, "nearest_neighbours_Å": {"Nb–O": 2.01, "Yb–O": 2.23, "Ra–O": 3.0}, "neighbours": {"Ra": "12 O at 3.00 Å [RaO₁₂ cuboctahedron]", "Yb": "6 O at 2.23 Å [YbO₆ octahedron]", "Nb": "6 O at 2.01 Å [NbO₆ octahedron]", "O": "1 Nb at 2.01 Å, 1 Yb at 2.23 Å and 4 Ra at 3.00 Å"}, "shortest_distances_of_other_pairs_Å": {"Ra–Yb": 3.67, "Ra–Nb": 3.67}, "lowest_mixture_of_other_formulas": [{"formula": "Ra4Nb2O9", "space_group": "P6_3/m", "share_of_atoms": 0.75, "formation_energy_eV_per_atom": -3.05, "structure_is_by_analogy": true}, {"formula": "Yb2O3", "space_group": "Ia-3", "share_of_atoms": 0.25, "formation_energy_eV_per_atom": -3.469, "structure_is_from": "the Materials Project"}], "energy_above_that_mixture_meV_per_atom": -77}, "structure": {"cell": {"a": 8.485}, "sites": [["Ra", "8c", 0.25, 0.25, 0.25], ["Yb", "4a", 0, 0, 0], ["Nb", "4b", 0.5, 0.5, 0.5], ["O", "24e", 0.2632, 0, 0]], "relaxed_in": "r²SCAN", "before_relaxation": {"source": "a guess, made by putting other elements into another crystal's structure, with its cell estimated from like compounds, by learned potentials and a fit to DFT's volumes", "space_group": "Fm-3m", "cell": {"a": 8.528}, "sites": [["Ra", "8c", 0.25, 0.25, 0.25], ["Yb", "4a", 0, 0, 0], ["Nb", "4b", 0.5, 0.5, 0.5], ["O", "24e", 0.2609, 0, 0]]}}, "notes_on_the_results": {"notes": ["Through its 12 O, Ra shares faces with 6 Ra, 4 Yb and 4 Nb, and corners with 12 Ra. Through its 6 O, Yb shares faces with 8 Ra, and corners with 6 Nb. Through its 6 O, Nb shares faces with 8 Ra, and corners with 6 Yb.", "No other structure of this formula was found to lie lower.", "The relaxed crystal is itself among the listed phases, one built by analogy with a form of Ba₂PrNbO₆.", "The magnetic order is undecided, since the lowest states are too close to rank with confidence.", "The band gap is indirect, from Γ to L. Both edges of the gap belong to the minority spin. The least direct gap within one spin lies at a point near k = (0.26, 0.04, 0.04). Here k is in the reciprocal axes of the conventional cell."]}, "run_times": {"relaxation_and_ground_state": ["The learned potential PET-MAD, first guess at the structure, which DFT may not use (10 atoms): 10 s on 4 vCPUs (AMD EPYC).", "Our DFT code, r²SCAN single point, 12 runs (10 atoms): from 12 s (6×6×6 k-mesh, light settings) to 2.1 min (7×7×7 k-mesh, spin-polarised) on 4 vCPUs (Intel Xeon), summing to 10 min.", "Our DFT code, r²SCAN single point, 6 runs (20 atoms, spin-polarised): from 71 s (108 k-points, light settings) to 3.6 min (64 k-points, light settings) on 16 vCPUs (Intel Xeon), summing to 12 min.", "Our DFT code, r²SCAN relaxation, 3 runs (spin-polarised): from 64 s (10 atoms, 5×5×5 k-mesh, 8 steps) to 3.7 min (20 atoms, 108 k-points, 6 steps) on 16 vCPUs (Intel Xeon), summing to 6.3 min.", "Our DFT code, r²SCAN single point with band energies, 2 runs (10 atoms, 7×7×7 k-mesh, spin-polarised): 43 s (bands at 24 k-points) and 50 s (bands at 103 k-points) on 16 vCPUs (Intel Xeon).", "Our DFT code, r²SCAN single point with band energies (10 atoms, 80 k-points, bands at 14 k-points, spin-polarised): 98 s on 4 vCPUs (Intel Xeon).", "Our DFT code, r²SCAN+SOC single point with band energies, 2 runs (10 atoms, 80 k-points): 3.1 min (bands at 14 k-points) and 4.1 min (with a search for the band edges over many further k-points) on 16 vCPUs (Intel Xeon).", "Together these used 8.0 vCPU-hours."]}}